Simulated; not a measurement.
{"formula": "CsSmGeS4", "space_group": "P2_12_12_1", "property": "refractive index and optical absorption", "method": {"name": "r²SCAN+rVV10 by independent particles, moved to HSE06's gap, without excitons, local fields, phonons or spin–orbit coupling", "program": "our DFT code"}, "notes": ["The 4f electrons of Sm are held in the core, so every transition from or to them is missing, and the real crystal can absorb light below these onsets.", "The onsets share the error of HSE06's gap. In our tests on six semiconductors with 4f electrons in the core, HSE06's gap was narrower than the measured one, mostly an edge of absorption, by 0.35 eV on average and by up to 0.6.", "The remaining notes are on the crystal's structure and ground state.", "Sm is calculated as trivalent, with its 4f electrons held in the core, so their moment and levels are left out. Its PAW file is pslibrary's, regenerated with an added f projector that was set by agreement with VASP.", "Sm's empty 4f level may really lie below the conduction band, and narrow the gap.", "The gap in r²SCAN+rVV10 is usually too narrow, unless a real 4f level lies inside it."], "structure": {"cell": {"a": 6.478, "b": 6.766, "c": 17.681}, "sites": [["Cs", "4a", 0.0069, 0.0087, 0.0314], ["Sm", "4a", 0.2067, 0.0168, 0.7729], ["Ge", "4a", 0.2094, 0.5175, 0.1647], ["S", "4a", 0.0596, 0.0144, 0.4095], ["S", "4a", 0.0613, 0.2443, 0.6447], ["S", "4a", 0.0995, 0.7527, 0.6525], ["S", "4a", 0.106, 0.5763, 0.2818]], "relaxed_in": "r²SCAN+rVV10", "starting_structure": "a calculated one from the Materials Project"}, "values": {"refractive_index_at_long_wavelengths": 2.19, "electronic_permittivity": 4.79, "refractive_index_at_589_nm": 2.28, "refractive_index_at_589_nm_by_polarisation": {"along a": 2.33, "along b": 2.28, "along c": 2.23}, "birefringence_at_long_wavelengths": 0.076, "birefringence_at_589_nm": 0.096, "abbe_number": 18, "onset_of_direct_absorption_at_1_per_μm_eV": 3.66, "onset_above_band_gap_eV": 0.21, "onset_of_direct_absorption_at_10_per_μm_eV": 4.18, "direct_absorption_at_589_nm_per_μm": 0, "efficiency_of_an_ideal_solar_cell_0.5_μm_thick_by_direct_absorption_percent": 0.7}, "ground_state": {"method": "r²SCAN+rVV10", "program": "our DFT code", "energy_above_hull_meV_per_atom": 0, "magnetic_order_without_4f_moments": "none"}, "notes_on_the_results": {"notes": ["Every transition is moved up by 0.66 eV, which makes the least direct gap 3.58 eV, as in HSE06. The band gap in HSE06 is 3.45 eV, and without phonons nothing is absorbed between the two.", "The transition across r²SCAN+rVV10's least direct gap, at Γ, is weak: its Kane energy 2|p|²/m is 0.04 eV, as a mean over polarisations (0.11 along a, 0.00 along b and 0.00 along c). Several states lie at each end, and the Kane energy is summed over those at one end. The first transition at that point whose mean Kane energy is 1 eV or more lies 0.51 eV higher.", "Some polarisation reaches 1 per μm at 3.61 eV, and at 3.84 eV all of them do, a spread of 0.23 eV. By axis, it is first reached at 3.61 eV along a, 3.66 eV along b and 3.84 eV along c.", "Up to 11 eV, the mean ε₂, smoothed, has a peak of 9.1 at 7.2 eV."], "on_the_method": {"known_error": "We have no test with 4f electrons held in the core, and in our tests on 54 other crystals with direct gaps over 1.2 eV, it missed the refractive index measured below the gap by 3% on average."}}, "run_times": {"this_property": ["Our DFT code, HSE06 single point with band energies (28 atoms, 18 k-points, bands at 6 k-points): 7.8 min on 32 vCPUs (AMD EPYC).", "Our DFT code, r²SCAN+rVV10 single point with independent-particle optics, 2 runs (28 atoms, 24 k-points): 33 s (1 k-point for the optics, 79 empty bands) and 11 min (158 empty bands) on 16 vCPUs (AMD EPYC).", "Together these used 7.2 vCPU-hours."]}}